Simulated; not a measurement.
{"formula": "BaNiNpO6", "space_group": "C2", "property": "phonon spectrum", "method": {"name": "harmonic phonons by finite displacements in r²SCAN+U", "program": "The DFT code for the forces and phonopy 4.13 for the dynamical matrices, with our own scripts for the force constants, their interpolation and the sums", "known_error": "In our tests of r²SCAN on magnetic insulators, mostly with a U, the highest optical frequency at Γ, without any longitudinal shift, was typically 1% from the measured one and at worst 35% (17 crystals), and the entropy, which lacks the spins' part, up to 22% too low (4). Those tests had phonopy's usual interpolation, and not this one, which hasn't been tested against measurement. It's least sure for the softest sound waves, which it can make too stiff or too soft, and so for the displacements, above all in layers, chains or molecules."}, "notes": ["The force constants are from frozen waves at 8 distinct wavevectors, on a superlattice that is at least 10 Å across.", "Its magnetic state has less symmetry than its space group, as has any distortion that comes with it, which can split modes, and where it makes two kinds of one named point, the softer is listed.", "The LO–TO splitting is from Born charges and ε∞ found by perturbation theory with PBEsol+U, on the crystal as relaxed in PBEsol+U, with a U of 6.2 eV on Ni, so the longitudinal modes and the highest frequency are less sure than the rest.", "The optical frequencies at Γ are without the shift of the longitudinal modes.", "The sums over the modes are given whether or not the crystal survives to each temperature, and leave out anharmonicity, thermal expansion and the spins' part.", "An instability between the calculated wavevectors could be missed, as could a weak one to a uniform strain.", "The Debye temperature is that of a Debye spectrum with the same mean frequency, and can lie far from the usual one, which rests on the sound waves.", "Wavevectors q are in the reciprocal axes of the conventional cell. After ≡ comes the shortest equivalent one.", "The vibrations are calculated without spin–orbit coupling, which can shift them with such heavy atoms.", "We haven't tested the vibrations of any compound of Np, Pu, Am or Cm against measurement.", "The remaining notes are on the crystal's structure and ground state.", "In our tests on oxides, the gap in r²SCAN with a U missed measured ones by 0.5 eV on average, and was about as often too wide as too narrow.", "With spin–orbit coupling a gap in r²SCAN+U is usually too narrow, so it needn't be nearer the real one than the gap without.", "r²SCAN+U can choose the wrong magnetic order, or give one to a crystal that really has none."], "structure": {"cell": {"a": 5.401, "b": 8.893, "c": 5.847, "beta": 92.12}, "sites": [["Ba", "2a", 0, 0, 0], ["Ni", "2b", 0, 0.6817, 0.5], ["Np", "2b", 0, 0.346, 0.5], ["O", "4c", 0.1222, 0.5229, 0.6893], ["O", "4c", 0.1778, 0.206, 0.7046], ["O", "4c", 0.1782, 0.8246, 0.6785]], "relaxed_in": "r²SCAN+U (U = 2.4 eV on Ni)", "starting_structure": "a calculated one from the Alexandria database"}, "values": {"has_imaginary_modes": false, "highest_frequency_cm-1": 706, "optical_frequencies_at_gamma_cm-1": [84, 89, 110, 150, 180, 185, 221, 234, 234, 260, 261, 278, 331, 343, 379, 395, 436, 496, 525, 529, 551, 586, 608, 701], "highest_longitudinal_frequency_at_gamma_cm-1": 706, "frequencies_at_zone_boundary_cm-1": {"q = (1, 0, 1/2) ≡ (0, 1, 1/2)": [32, 63, 79, 98, 106, 112, 130, 160, 187, 201, 208, 231, 251, 256, 286, 335, 342, 399, 439, 464, 513, 538, 551, 556, 597, 622, 694], "q = (1/2, 1/2, 1/2)": [41, 61, 76, 87, 97, 117, 142, 167, 183, 204, 214, 225, 250, 300, 314, 317, 345, 377, 432, 470, 511, 523, 544, 572, 606, 623, 692], "q = (1/2, 1/2, 0)": [44, 57, 80, 89, 105, 114, 132, 167, 185, 208, 215, 229, 252, 297, 314, 321, 342, 384, 416, 480, 509, 518, 551, 560, 593, 642, 695], "q = (1, 0, 0) ≡ (0, 1, 0)": [46, 58, 74, 84, 107, 115, 133, 167, 189, 199, 216, 238, 250, 255, 285, 332, 340, 394, 455, 456, 507, 514, 544, 556, 593, 654, 696], "q = (0, 0, 1/2)": [47, 49, 74, 78, 81, 145, 146, 175, 181, 227, 227, 243, 261, 266, 278, 337, 342, 375, 401, 439, 505, 524, 533, 544, 581, 668, 700]}, "dispersion_cm-1": {"(ζ, 0, 0)": {"ζ = 0": [0, 0, 0, 84, 94, 112, 155, 180, 187, 222, 234, 236, 260, 278, 284, 343, 348, 384, 395, 451, 525, 529, 532, 572, 586, 640, 701], "ζ = 1/2*": [50, 61, 80, 85, 108, 111, 129, 165, 184, 204, 212, 229, 267, 289, 313, 323, 335, 385, 430, 478, 515, 519, 540, 554, 610, 632, 694], "ζ = 1": [46, 58, 74, 84, 107, 115, 133, 167, 189, 199, 216, 238, 250, 255, 285, 332, 340, 394, 455, 456, 507, 514, 544, 556, 593, 654, 696]}, "(0, ζ, 0)": {"ζ = 0": [0, 0, 0, 89, 93, 110, 150, 185, 192, 221, 234, 238, 261, 264, 278, 331, 346, 379, 405, 436, 496, 527, 551, 555, 608, 639, 706], "ζ = 1/2*": [28, 48, 77, 83, 98, 109, 140, 174, 190, 203, 224, 229, 255, 280, 281, 328, 342, 391, 429, 442, 501, 523, 549, 556, 600, 644, 702], "ζ = 1": [46, 58, 74, 84, 107, 115, 133, 167, 189, 199, 216, 238, 250, 255, 285, 332, 340, 394, 455, 456, 507, 514, 544, 556, 593, 654, 696]}, "(0, 0, ζ)": {"ζ = 0": [0, 0, 0, 84, 89, 137, 151, 180, 187, 223, 234, 248, 260, 261, 278, 335, 343, 380, 395, 437, 497, 525, 529, 554, 586, 660, 701], "ζ = 1/4*": [29, 31, 56, 80, 85, 141, 149, 178, 184, 223, 232, 246, 260, 263, 278, 336, 342, 378, 398, 438, 501, 525, 531, 550, 583, 663, 701], "ζ = 1/2": [47, 49, 74, 78, 81, 145, 146, 175, 181, 227, 227, 243, 261, 266, 278, 337, 342, 375, 401, 439, 505, 524, 533, 544, 581, 668, 700]}}, "density_of_states": {"bin_width_cm-1": 40, "percent_of_modes": [1, 10, 9, 5, 8, 10, 5, 7, 7, 4, 3, 4, 6, 8, 4, 4, 1, 4]}, "mean_frequency_cm-1": 314, "mean_frequency_by_element_cm-1": {"Ba": 91, "Ni": 265, "Np": 166, "O": 384}, "debye_temperature_of_the_mean_frequency_K": 602, "widest_gap_cm-1": 23, "branch_groups": [{"branches": 17, "range_cm-1": [0, 353], "kinetic_energy_percent": {"O": 52, "Ba": 18, "Np": 16, "Ni": 14}}, {"branches": 9, "range_cm-1": [375, 668], "kinetic_energy_percent": {"O": 90}}, {"branches": 1, "range_cm-1": [691, 706], "kinetic_energy_percent": {"O": 99}}], "zero_point_energy_meV_per_atom": 58.3, "vibrational_free_energy_meV_per_atom": {"50 K": 58, "100 K": 55, "200 K": 43, "298 K": 22, "600 K": -78, "1000 K": -267}, "vibrational_entropy_J_per_K_mol_atoms": {"50 K": 2.6, "100 K": 7.4, "200 K": 16.4, "298 K": 23.7, "600 K": 39.0, "1000 K": 51.3}, "isochoric_heat_capacity_J_per_K_mol_atoms": {"50 K": 4.5, "100 K": 9.6, "200 K": 16.4, "298 K": 20.0, "600 K": 23.4, "1000 K": 24.4}, "isochoric_specific_heat_at_298_K_J_per_g_K": 0.34, "mean_on_site_force_constant_N_per_m": {"Ba": 81, "Ni": 325, "Np": 732, "O": 167}, "rms_displacement_along_one_axis_at_298_K_Å": {"Ba": 0.102, "Ni": 0.087, "Np": 0.077, "O": 0.111}, "rms_displacement_along_one_axis_at_0_K_Å": {"Ba": 0.04, "Ni": 0.041, "Np": 0.028, "O": 0.062}, "rms_displacement_by_axis_at_298_K_Å": {"Ba": {"a": 0.107, "b": 0.113, "c": 0.082}, "Ni": {"a": 0.084, "b": 0.075, "c": 0.1}, "Np": {"a": 0.074, "b": 0.073, "c": 0.084}, "O": {"a": 0.108, "b": 0.108, "c": 0.116}}}, "ground_state": {"method": "r²SCAN+U", "program": "dft", "energy_above_hull_meV_per_atom": 134, "magnetic_order": "antiferromagnetic"}, "notes_on_the_results": {"notes": ["For the interpolation, each force constant, apart from the dipoles' part, which is summed by Ewald's method, is shared among its pair's periodic images, with weights that fall as the seventh power of their distance, and the shares are then adjusted to meet Born and Huang's conditions of rotational invariance and zero stress. That leaves the modes at the superlattice's own wavevectors as they were calculated.", "The zone's boundary is listed only where a wave doubles the cell. The softest mode there has 38% of its kinetic energy on Ba, 32% on Np and 24% on O. O moves furthest.", "The forces are those of its calculated antiferromagnetic order at 0 K.", "The dispersion's lines are in the reciprocal axes of the conventional cell, and run from Γ up to the wave that doubles the primitive cell. A point with * is interpolated, which is least sure for the lowest branches, and can make a real mode imaginary, or an imaginary one real. At ζ = 0 the longitudinal modes have their shift for that direction. The moments make some equivalent directions unlike. Each line is only one of those, and its indices don't say which."]}, "run_times": {"this_property": ["r²SCAN+U single point, 244 runs (spin-polarised): from 32 s (18 atoms, 96 k-points) to 5.5 min (36 atoms, 48 k-points) on 16 vCPUs, summing to 9.9 h.", "PBEsol+U single point, 4 runs (18 atoms, spin-polarised): from 29 s (24 k-points, light settings) to 78 s (36 k-points) on 4 vCPUs (Intel Xeon), summing to 3.3 min.", "PBEsol+U single point, 2 runs (18 atoms, spin-polarised): 53 s (147 k-points) and 88 s (192 k-points) on 16 vCPUs (Intel Xeon).", "PBEsol+U search for the lowest filling of the orbitals, 2 runs (18 atoms, 12 k-points, spin-polarised, light settings): 19 s to 2.2 min each on 4 vCPUs (Intel Xeon).", "PBEsol+U relaxation (18 atoms, 72 k-points, spin-polarised, 7 steps): 5.3 min on 16 vCPUs (Intel Xeon).", "PBEsol+U single point with band energies, 3 runs (18 atoms, 147 k-points, spin-polarised): from 82 s (bands at 30 k-points) to 4.0 min (bands at 246 k-points) on 16 vCPUs (Intel Xeon), summing to 6.8 min.", "PBEsol+U DFPT permittivity and Born charges with their ground state (18 atoms, 90 k-points, 360-point k-mesh for the field's response in a reduced basis, spin-polarised): 8.7 min on 32 vCPUs (Intel Xeon).", "phonopy, phonon spectrum and thermal properties from given force constants (9 atoms): 4 s on 4 vCPUs (AMD EPYC).", "phonopy, phonon spectrum and thermal properties from given force constants (9 atoms): 37 s on 1 vCPU (Intel Xeon).", "phonopy, phonon density of states from given force constants (9 atoms): 15 s on 1 vCPU (Intel Xeon).", "phonopy, phonon dispersion from given force constants (9 atoms): 1 s on 1 vCPU (Intel Xeon).", "Together these used 168 vCPU-hours."]}}